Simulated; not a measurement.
{"material": "amorphous Hf₅₁Si₃₃Mg₁₆ oxide", "family": "amorphous high-κ oxides", "design": {"base": "Hf", "second": "Si", "second_percent": 33, "third": "Mg", "third_percent": 16, "fourth": null, "fourth_percent": 0, "nitrogen": 0}, "nominal_atomic_percent": {"Hf": 17.96, "Mg": 5.63, "O": 64.79, "Si": 11.62}, "method": "One cell of this glass, which learned potentials quenched from the melt and DFT then relaxed. One cell's values scatter about the glass's. Springs kept the hot anions from pairing. So fast a quench leaves more disorder than a real glass has, and the composition may really crystallise or unmix. VASP then calculated the cells in r²SCAN+rVV10 at one k-point, without spin. A cell counts as relaxed if no force is over 0.15 eV/Å. A learned potential proposes how the ions follow a strain or a field, and directions in which it slides are pinned. That can leave one cell's modulus a fifth too high. The moduli are Voigt's averages, an upper bound. Neighbours are counted within 1.32 times the cation's usual distance to its three nearest anions, and their means are over the cations. The mean bond length averages each kind of bond's median. The formation energy is from the elements' crystals and molecules, whose runs had their own cutoff and k-meshes, with no correction. The electrons' responses are plain r²SCAN's. The spectrum is of independent electrons on a finer mesh, with the empty bands raised by HSE06's shift. Tauc's line is fitted where α is 30,000 to 200,000 per cm, and no gap is given where it ends well below the cells' lowest transitions. The index is at 633 nm, from ε∞ in a finite field, with that spectrum's dispersion.", "check_against_measurements": {"summary": "Against measurements on dense films and bulk glasses of oxides and oxynitrides, this method's mean error, and its root-mean-square error in a change, were: density 1% low and 5% (45 cases); Young's modulus 18% low and 21% (29 cases); index 1% high and 3% (34 cases); dielectric constant κ 3% low and 37% (76 cases); Tauc gap 13% low and 23% (31 cases, and 1 with no value). Over amorphous materials of all sorts, they were 1% high and 2% for 50 bond lengths, and 1% high and 13% for 53 coordination numbers. No formation energy or thermal conductivity was compared.", "properties": {"density": {"bar": "met", "least_change_taken_as_resolved": "12%"}, "Young's modulus": {"bar": "missed, with an error in a change of 21% (23% among films), against a bar of 11% and 64% for predicting no change", "least_change_taken_as_resolved": "26%"}, "refractive index": {"bar": "missed, with an error in a change of 4.1% among films, against a bar of 3.5% and 19% for predicting no change", "least_change_taken_as_resolved": "7%"}, "dielectric constant κ": {"bar": "missed, with an error in a change of 37% (45% among films), against a bar of 15% and 90% for predicting no change", "least_change_taken_as_resolved": "57%"}, "Tauc gap": {"bar": "missed, with an error in a change of 23%, against a bar of 9% and 39% for predicting no change", "least_change_taken_as_resolved": "26%"}, "mean bond length": {"bar": "missed, with an error in a change of 2.7% among films, against a bar of 2% and 22% for predicting no change", "least_change_taken_as_resolved": "4%"}, "mean coordination number": {"bar": "missed, with an error in a change of 13% (15% among films), against a bar of 10% and 69% for predicting no change", "least_change_taken_as_resolved": "17%"}}}, "atoms_in_the_cell": {"Hf": 18, "Mg": 6, "O": 64, "Si": 11}, "density_g_per_cm3": 6.519, "youngs_modulus_gpa": 93.123, "mean_coordination": 5.371, "mean_bond_length_angstrom": 1.993, "formation_energy_ev_per_atom": -3.34, "static_dielectric_constant": 14.035, "refractive_index": 1.874, "tauc_gap_ev": 5.79, "bulk_modulus_gpa": 90.984, "shear_modulus_gpa": 35.024, "electronic_dielectric_constant": 3.43, "hse06_gap_between_levels_at_gamma_ev": 5.469, "failures": [], "structure_from_the_learned_potential": {"cubic_cell_side_angstrom": 10.644, "positions_angstrom": {"Hf": [[5.975, 3.356, 3.883], [8.5, 7.352, 8.742], [8.728, 4.965, 5.858], [5.234, 1.758, 9.454], [10.494, 8.291, 3.466], [5.83, 7.341, 7.066], [2.54, 3.857, 9.362], [2.621, 7.472, 8.948], [10.249, 2.311, 7.178], [3.851, 6.044, 3.226], [6.143, 0.513, 6.5], [1.312, 0.144, 4.896], [3.17, 2.778, 6.014], [10.063, 3.977, 10.32], [8.655, 8.484, 5.836], [7.291, 6.746, 3.387], [8.451, 0.73, 4.196], [3.092, 0.303, 7.813]], "Mg": [[2.269, 10.62, 0.562], [7.597, 1.668, 1.209], [5.43, 5.884, 10.284], [2.213, 2.75, 2.661], [8.006, 9.378, 1.815], [6.264, 9.453, 9.657]], "O": [[3.969, 7.728, 7.622], [6.718, 0.229, 2.522], [9.03, 7.58, 2.008], [1.277, 6.058, 5.352], [9.174, 6.084, 10.234], [3.627, 2.469, 8.123], [8.635, 2.39, 2.961], [7.273, 8.679, 7.704], [9.154, 6.784, 4.451], [1.608, 9.601, 8.366], [2.491, 8.638, 0.055], [7.022, 4.696, 6.923], [4.668, 3.763, 5.258], [2.323, 4.642, 3.441], [9.371, 4.511, 1.557], [7.883, 4.602, 3.881], [1.578, 1.383, 6.825], [5.387, 9.213, 6.035], [3.998, 2.936, 0.092], [7.797, 8.3, 10.612], [5.689, 5.506, 3.63], [10.42, 4.304, 3.937], [6.289, 8.416, 2.651], [3.343, 0.627, 9.766], [10.524, 4.491, 6.737], [6.626, 1.672, 4.77], [9.052, 6.718, 6.983], [0.898, 6.691, 2.909], [0.66, 3.139, 8.803], [6.599, 2.091, 7.757], [9.504, 2.127, 0.314], [6.097, 3.816, 9.417], [3.37, 5.691, 9.485], [9.883, 8.73, 8.799], [1.133, 6.53, 8.028], [4.466, 5.151, 1.328], [2.755, 9.64, 5.871], [1.202, 1.424, 1.573], [1.3, 4.196, 0.285], [6.575, 6.517, 8.745], [10.595, 8.896, 5.418], [3.949, 7.415, 4.757], [4.946, 7.936, 10.303], [7.052, 6.112, 1.33], [8.713, 3.546, 8.658], [2.188, 1.911, 4.408], [4.212, 2.928, 2.744], [4.247, 1.095, 6.138], [6.925, 7.195, 5.365], [1.168, 9.741, 3.199], [6.577, 0.689, 10.439], [4.403, 9.96, 3.846], [3.649, 7.544, 2.066], [8.776, 2.955, 5.974], [8.592, 9.286, 3.842], [10.2, 1.045, 5.091], [9.967, 0.595, 8.122], [5.198, 10.6, 8.274], [0.337, 10.536, 10.451], [7.962, 10.446, 5.965], [2.41, 4.418, 7.13], [9.347, 0.145, 1.882], [4.451, 9.905, 1.333], [6.349, 3.182, 1.66]], "Si": [[5.469, 9.839, 2.651], [1.182, 5.444, 6.848], [8.305, 6.887, 0.733], [4.049, 8.989, 5.123], [0.107, 10.057, 8.87], [7.141, 3.618, 8.166], [10.416, 0.946, 0.965], [3.925, 8.429, 0.789], [0.973, 5.433, 3.88], [4.794, 3.577, 1.362], [9.121, 3.913, 2.987]]}}, "structure_relaxed_by_dft": {"cubic_cell_side_angstrom": 10.612, "positions_angstrom": {"Hf": [[5.971, 3.356, 3.878], [8.439, 7.302, 8.699], [8.701, 4.948, 5.833], [5.209, 1.741, 9.441], [10.465, 8.287, 3.425], [5.776, 7.304, 7.012], [2.536, 3.837, 9.322], [2.599, 7.457, 8.945], [10.245, 2.286, 7.104], [3.844, 6.005, 3.233], [6.142, 0.516, 6.492], [1.312, 0.121, 4.876], [3.165, 2.754, 5.985], [10.032, 3.968, 10.266], [8.645, 8.467, 5.828], [7.285, 6.742, 3.375], [8.419, 0.728, 4.182], [3.094, 0.276, 7.795]], "Mg": [[2.266, 10.578, 0.598], [7.571, 1.67, 1.204], [5.399, 5.859, 10.244], [2.202, 2.746, 2.653], [7.97, 9.35, 1.792], [6.246, 9.406, 9.61]], "O": [[3.953, 7.805, 7.646], [6.703, 0.248, 2.526], [9.018, 7.568, 1.992], [1.274, 6.062, 5.341], [9.173, 6.068, 10.191], [3.615, 2.432, 8.1], [8.607, 2.38, 2.944], [7.222, 8.639, 7.679], [9.154, 6.764, 4.429], [1.583, 9.565, 8.342], [2.468, 8.595, 0.086], [6.97, 4.678, 6.871], [4.647, 3.771, 5.234], [2.309, 4.614, 3.453], [9.352, 4.503, 1.54], [7.867, 4.597, 3.86], [1.58, 1.363, 6.791], [5.398, 9.191, 6.008], [3.97, 2.917, 0.105], [7.779, 8.266, 10.569], [5.687, 5.501, 3.627], [10.384, 4.29, 3.933], [6.268, 8.4, 2.628], [3.332, 0.603, 9.751], [10.503, 4.453, 6.692], [6.599, 1.656, 4.76], [9.038, 6.679, 6.952], [0.903, 6.676, 2.887], [0.658, 3.121, 8.759], [6.58, 2.089, 7.753], [9.462, 2.116, 0.307], [6.034, 3.816, 9.395], [3.378, 5.675, 9.442], [9.809, 8.708, 8.709], [1.119, 6.491, 8.026], [4.44, 5.145, 1.334], [2.752, 9.602, 5.862], [1.192, 1.434, 1.561], [1.304, 4.202, 0.272], [6.526, 6.478, 8.696], [10.583, 8.9, 5.375], [3.979, 7.364, 4.803], [4.934, 7.906, 10.306], [7.036, 6.087, 1.322], [8.661, 3.605, 8.638], [2.197, 1.89, 4.385], [4.204, 2.924, 2.748], [4.246, 1.082, 6.117], [6.931, 7.19, 5.343], [1.199, 9.718, 3.152], [6.562, 0.666, 10.42], [4.377, 9.93, 3.837], [3.636, 7.543, 2.119], [8.735, 2.933, 5.939], [8.545, 9.241, 3.836], [10.182, 1.059, 5.062], [9.928, 0.615, 8.11], [5.188, 10.567, 8.255], [0.32, 10.477, 10.43], [7.971, 10.422, 5.964], [2.42, 4.404, 7.106], [9.329, 0.127, 1.906], [4.419, 9.897, 1.336], [6.336, 3.183, 1.656]], "Si": [[5.449, 9.825, 2.644], [1.182, 5.423, 6.828], [8.298, 6.854, 0.727], [4.048, 8.958, 5.118], [0.083, 10.021, 8.843], [7.092, 3.63, 8.146], [10.376, 0.939, 0.962], [3.909, 8.4, 0.821], [0.964, 5.426, 3.871], [4.778, 3.57, 1.36], [9.096, 3.903, 2.969]]}}, "run_times": ["melt and quench on the learned potential PET-MAD-S 1.6 (with VASP's single points, to correct its pressure), 6 runs (97 to 102 atoms): 8,172 to 12,163 s each on 4 vCPUs (AMD EPYC).", "r²SCAN+rVV10 relaxation in VASP, 6 runs (97 to 102 atoms): 235 to 542 s each on 16 vCPUs (AMD EPYC, Intel Xeon).", "r²SCAN response to a field in VASP, 4 runs (99 to 102 atoms): 866 to 2,011 s each on 16 vCPUs (AMD EPYC, Intel Xeon).", "r²SCAN+rVV10 force constants in VASP, 4 runs (99 to 102 atoms): 450 to 1,008 s each on 16 vCPUs (AMD EPYC, Intel Xeon).", "r²SCAN+rVV10 elastic constants in VASP, 6 runs (97 to 102 atoms): 640 to 1,887 s each on 16 vCPUs (AMD EPYC, Intel Xeon).", "HSE06 levels in VASP, 4 runs (99 to 102 atoms): 124 to 313 s each on 16 vCPUs (AMD EPYC, Intel Xeon).", "r²SCAN optical spectrum in VASP, 4 runs (99 to 102 atoms): 549 to 1,343 s each on 16 vCPUs (AMD EPYC, Intel Xeon)."]}